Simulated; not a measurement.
{"formula": "GaAl2N3", "space_group": "Cc", "property": "point defect", "of": {"defect": "Al vacancy", "site": ["Al", "4a", 0, 0.2512, 0.4998]}, "method": {"name": "r²SCAN supercell at one k-point, searched from several starting structures in PBEsol, corrected for its size, and set against HSE06's band edges", "program": "VASP 6.6.1, with our DFT code for the band edges and the permittivity, and pydefect 0.10.1 for the correction", "known_error": "This sort of defect wasn't checked systematically, but donors' levels deeper than 0.1 eV were 0.4 eV from measured ones on average, and anion vacancies' 0.6 eV, and localised holes were up to 0.8 eV too deep; formation energies were 0.5 eV off for Schottky and Frenkel pairs, nearly all in halides, and a like calculation of neutral oxygen vacancies was 0.8 eV off."}, "notes": ["At a charge of −1 or above, the vacancy's holes can bond the anions around it in many ways. So further starting structures brought those anions together, or moved one towards the empty site. The most promising new structures, if any, were also relaxed in r²SCAN, and count where it finds them clearly lower. A still lower one isn't ruled out.", "N₂ is taken as no richer than at 1000 K and 1 bar, and all else is at 0 K.", "The remaining notes are on the crystal's structure and ground state.", "The gap in r²SCAN is typically 20 to 30% too narrow, by our tests."], "caution": "Some of these results are doubtful; see the notes after them.", "values": {"host_band_gap_eV": 4.57, "stable_charges": null, "transition_levels": [{"charges": "-1/-2", "above_valence_band_eV": null, "below_conduction_band_eV": null}, {"charges": "-2/-3", "above_valence_band_eV": 3.39, "below_conduction_band_eV": 1.18, "kind": "hole localised at the defect"}], "formation_energy_with_fermi_level_at_valence_band_top_eV": {"+2": 5.72, "-1": null, "-2": 11.99, "-3": 15.38}, "formation_energy_with_fermi_level_in_mid_gap_eV": 7.43, "growth_for_these_energies": {"favours_the_defect": "most", "chemical_potentials_from_elements_at_0_K_eV": {"Al": -2.23}, "in_equilibrium_with": ["the phases into which the crystal would decompose, in its place", "N₂ gas at 1000 K and 1 bar", "solid AlN from the Materials Project"]}, "opposite_growth": {"chemical_potentials_from_elements_at_0_K_eV": {"Al": -1.96}, "in_equilibrium_with": ["the phases into which the crystal would decompose, in its place", "elemental Ga", "solid AlN from the Materials Project", "solid GaN from the Materials Project"], "adds_to_formation_energy_eV": 0.28}, "unpaired_electrons": {"-2": 1, "-3": 0}, "capture_of_a_carrier": {"charge_before": -2, "captures": "electron", "zero_phonon_line_eV": 1.18, "relaxation_energy_eV": 0.63, "mean_phonon_energy_meV": 75, "huang_rhys_factor": 8.3, "classical_barrier_to_nonradiative_capture_eV": 0.12, "emission_peak_if_radiative_eV": 0.55, "emission_width_at_300_K_eV": 0.54}}, "structure": {"cell": {"a": 5.403, "b": 9.359, "c": 5.404, "beta": 109.48}, "sites": [["Ga", "4a", 0, 0.0844, 0], ["Al", "4a", 0, 0.2512, 0.4998], ["Al", "4a", 0.4993, 0.0831, 0.4998], ["N", "4a", 0.3692, 0.4123, 0.118], ["N", "4a", 0.3716, 0.245, 0.6281], ["N", "4a", 0.3837, 0.083, 0.1286]], "relaxed_in": "r²SCAN", "starting_structure": "a calculated one from the Alexandria database"}, "ground_state": {"method": "r²SCAN", "program": "our DFT code", "energy_above_hull_meV_per_atom": 18, "magnetic_order": "none"}, "notes_on_the_results": {"notes": ["Charges from +3 to −3 were calculated, in a supercell of 96 atoms whose images lie 10.8 Å apart. There, at one mean-value k-point, away from Γ, VASP relaxed 46 defect structures with PBEsol, and then, with r²SCAN, the best at each charge that the defect held. A relaxation stops, often at its first step in the second functional, once it is predicted to gain under 4 meV more in the first or 8 meV in the second, and that gain is counted. One that runs out of steps may have up to 50 meV left. The size correction (after Kumagai and Oba) uses a static permittivity of 8.5 to 8.6 by axis. Of two sites it is on the one that is lowest at a charge of −3, by 0.05 eV in PBEsol. Its other charges were started only there, and on another site its levels may differ.", "Aligned by the mean electrostatic potential, HSE06's valence-band top lies 0.64 eV below r²SCAN's, and its conduction-band bottom 0.06 eV above r²SCAN's, whose gap is 3.87 eV with the supercell's settings. Unless it is said below, a deep level stays put while those edges move, so its depth changes by that edge's shift.", "At the level (−2/−3) the hole is localised on a single N (one with 2 Al and 1 Ga neighbours). Its energy is taken from the orbital that it empties, in the distorted cell with that orbital filled, since r²SCAN would spread it out, and moves with the valence-band top from r²SCAN to HSE06.", "At a charge of −3, its 4 nearest N (at first 1.89 Å away) move about 0.2 Å outwards. At a charge of +2, with one unpaired electron and 50% of the atoms' spin on one N, one N atom nearby moves 2.3 Å, into the empty site, and then has 3 N at 1.48 Å. At a charge of −2 the defect has the localised hole. 71% of its orbital is on one N. The N's 2 bonds to Al, of 1.79 Å, lengthen by 0.07 Å, and its bond to Ga, of 1.84 Å, lengthens by 0.06 Å.", "These energies put the crystal 18 meV per atom above its competing phases of other formulas, which is within the functional's error, so it is taken as level with them, which narrows the chemical potentials' range or fixes them.", "At a charge of −2 the defect can capture an electron from the conduction-band bottom, which frees 1.18 eV. The atoms then move, by 1.2 amu^½ Å in mass-weighted distance, and give 0.63 eV to phonons, so the emission peaks at 0.55 eV. Of that relaxation, 0.19 eV is the correction for the cell's size, mostly for the ions' polarisation beyond it. The motion and its forces are only those within the cell. By the forces that set off that motion, the phonons' mean energy is 75 meV, and so the Huang–Rhys factor is 8.3. That makes the band 0.51 eV wide at half its height in the cold, and 0.54 eV at 300 K. The two states' parabolas cross 0.12 eV up, which is the classical barrier to capture without light. Any error in HSE06's gap passes into these energies. Stiff modes rule the phonons' mean energy, so the Huang–Rhys factor is a lower bound. In our tests in GaN, this method's emission peaks were 0.15 to 0.9 eV too low.", "These further numbers aren't settled. States at a charge of +3, +1, 0 and −1 aren't counted, since this method can't put a further, loosely held hole on the same footing as the trapped first one. If they are counted, then by r²SCAN's own states, at +3, +2, +1, 0, −1, −2 and −3, without the trapped one, the metastable (+2/+1) lies 0.42 eV above the valence-band top, (+3/+1) lies 0.86 eV above the valence-band top, (+1/0) lies 1.08 eV above the valence-band top, (0/−1) lies 2.15 eV above the valence-band top and (−1/−2) lies 1.74 eV below the conduction-band bottom. The formation energy in mid-gap is then 7.09 eV, under the conditions of growth that favour the defect most.", "With the Fermi level at the valence-band top, N on Al's site and a distant vacancy of N together cost 1.0 eV less, so there this vacancy may turn into such a pair. With the Fermi level at the valence-band top, Ga on Al's site and a distant vacancy of Ga together cost 0.8 eV less, so there this vacancy may turn into such a pair. Whether a charge more positive than −1 is stable isn't known, since that turns on an energy that this method can't give.", "These numbers aren't settled, and are only for information. The charges that came out stable are +2, −2 and −3. With the Fermi level at the valence-band top, the formation energy came out at 11.74 eV or less at a charge of −1. A bound isn't a run's energy, but that of the next charge with a weakly bound carrier added. Counted from the valence-band top, the runs put the level (+2/−2) at 1.57 eV.", "The size correction reaches 2.6 eV, so the energy at a charge of −3 is less sure. At a charge of +2 it has in effect become N on Al's site beside a vacancy of N. No barrier to that change was calculated, so a plain vacancy may persist, with other levels. Only the nearest neighbours are listed, so longer bonds may be left out. HSE06 often makes so wide a gap too narrow, by a few tenths of an eV or, in the widest, by over 2 eV, so levels may lie further from one edge or both than is given, and one just inside the true gap may be missed. The edges' error also passes into the formation energies of charged states, and of those with a shallow or localised carrier.", "The remaining notes are on the crystal's structure and ground state.", "Another structure of this formula, one from the Materials Project in space group Cm, lies 12 meV per atom below the crystal."]}, "run_times": {"this_property": ["Our DFT code, r²SCAN single point (12 atoms, 80 k-points): 8 s on 4 vCPUs (AMD EPYC).", "Our DFT code, HSE06 single point with band energies (12 atoms, 36 k-points, bands at 1 k-point): 21 s on 16 vCPUs (AMD EPYC).", "Our DFT code, r²SCAN single point with band energies (12 atoms, 135 k-points, bands at 4 k-points): 12 s on 4 vCPUs (AMD EPYC).", "Our DFT code, r²SCAN DFPT Γ-point phonons, permittivity and Born charges with their ground state (12 atoms, 80 k-points, further k-points of its own for the field's response): 26 s on 16 vCPUs (AMD EPYC).", "pydefect, finite-size charge corrections, 55 runs: 2 to 5 s each on 4 vCPUs (AMD EPYC), summing to 2.2 min.", "Its runs, timed or not, include those on the perfect crystal, and any on an element, but not those behind its hull of competing phases."]}}